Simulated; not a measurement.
{"film": "amorphous In–Zn oxide (In:Zn = 5:1)", "defect": "an oxygen vacancy", "method": "Plane-wave PAW DFT in VASP 6.6.1, with the potentials In_d, Ga_d_GW, Zn, O and H, at 450 eV, in a periodic amorphous cell of about 72 metal atoms, made self-consistent at the one k-point (¼, ¼, ¼). Each run begins with a rough one in PBEsol, which in a charged cell gives a BRMIX warning, as it starts from neutral atoms. Every run is a single point at a structure that r²SCAN relaxed in our DFT code, in a cell that a learned potential had quenched. A defect's structure is a minimum from a search about one site. It needn't be the lowest there, nor its charge the stable one. The cell has one defect for about 100 O, and a uniform background cancels any charge. Its O are matched to the perfect film's by the least movement, which also names any vacant site, and a distance from the defect is from the nearest of that site and its H. The O K edge is the absorption of X-rays by one O's 1s electron, in the dipole approximation, as the mean of three polarisations. The cell is made self-consistent, without spin, with a whole 1s electron or half of one taken from that O and from the cell, in the meta-GGA r²SCAN or LAK. With that density held, the empty levels are found at four special k-points. A line's energy is its level, plus the cost in total energy of the whole hole in the same functional, plus one constant for each method, which puts crystalline ZnO's highest peak at 537.6 eV, the median of seven published spectra, which span 1.1 eV. Lines are Gaussians, 1 eV wide at half height, and there are no vibrations or excitations of a second electron. Everything is for 528 to 548 eV. The edge is where the cross-section first reaches 0.25 Mb, the mean energy is weighted by it, and a peak is a maximum that stands out by 3% of the highest. An initial-state shift is the depth of r²SCAN's 1s level with no hole, less the mean in the perfect cell. For that, the levels of the half of the atoms that lie furthest from the defect are aligned with the perfect cell's. The O is the hydroxyl's, or at a vacancy the one within 4 Å whose level the vacancy changes most, up or down. It's compared with the O at the same site of the perfect film. A film's spectrum would be the mean over all its O. In, Ga and Zn count as bonded to O within 2.65, 2.35 and 2.5 Å, and to H within 2.45, 2.2 and 2.25, and H to O within 1.3.", "film's_making": "The film is modelled by 7 cubic, periodic and stoichiometric cells of 174 atoms, with no surface and no hydrogen of their own. A learned potential cooled each from a melt, at 30 K/ps from 1,900 to 700 K, at no pressure. Most compositions were cooled more slowly, but those like this one then tend to crystallise. 1 more of this film's cells was dropped for beginning to crystallise. r²SCAN relaxed the cells to zero pressure, though a cube keeps a shear stress of about 1 GPa, and aged them: it put a vacancy (neutral, and +2) or a proton at each O, or a hydride beside each metal atom, relaxed, undid that and relaxed again, and kept any form that was over 0.04 eV lower with no O–O or metal–metal bond. A wider search can still find lower ones. A sputtered or ALD film isn't made so, and its structure may differ.", "known_errors": "At three sites in r²SCAN with a whole hole, a 3×3×3 mesh in place of the four k-points changed the cross-section by 1% on average, and moved the edge and peaks by at most 0.1 eV, though a faint peak can come or go. No larger cell was tried, and no second code has repeated a spectrum.", "lab_check": "Six measured peaks of crystalline β-Ga₂O₃, In₂O₃ and Mg(OH)₂ were compared with our nearest ones. On the scale that we had fixed beforehand, from the highest peaks of ZnO and MgO, r²SCAN's with a whole hole were 1.0 eV off on average, or 30% of the peaks' spacing, which misses our bar of 15%. That matched different peaks of MgO, so after seeing the spectra we set the scale here on ZnO alone. On it the miss is 0.5 eV (15%) with a whole hole in either functional, which is no fresh test. Half a hole does as well on the oxides, but gives no separate first peak in the hydroxide. The heights weren't checked, and we found no measured spectrum of a film like these or of a defect.", "series": "O K edges: oxygen vacancies in amorphous In–Zn oxide (In:Zn = 5:1)", "cell": {"name": "cell 1, site 108", "atoms_with_no_defect": "In60 Zn12 O102", "side_Å": 13.3, "film's_density_g/cm³": 6.63}, "charge": "0", "metals_about_the_vacant_site_in_the_perfect_film": "In4", "atoms_within_4_Å_of_the_defect_or_described_below,_by_their_numbers_in_this_cell,_xyz_in_Å": "the vacant site: 0.00 0.00 0.00; In 8: -0.85 1.16 -1.56; In 32: 1.27 1.81 0.23; In 56: 2.02 -1.57 -0.20; O 75: 1.02 -1.81 1.60; In 33: -1.02 -1.81 1.69; O 102: 2.87 0.14 0.60; O 106: 0.98 1.26 2.46; O 121: -2.30 -2.14 0.01; O 149: -1.55 -0.54 -2.69; O 95: 1.87 -1.40 -2.19; Zn 70: 2.16 -0.30 2.45; O 144: -2.68 1.87 -0.75; O 119: 2.17 2.03 -1.77; O 135: -1.30 -0.67 3.37; O 151: -0.34 3.67 0.43; O 142: -2.00 1.79 2.74; In 22: 0.25 -1.68 -3.44; In 18: -2.25 2.98 1.03", "about_this_form": ["This form is a minimum in r²SCAN, but not in HSE06. Relaxing it in HSE06 in our DFT code led to another structure, with a move of 0.6 Å. All values here, HSE06's included, are at r²SCAN's structure.", "In r²SCAN this form's highest filled level lies 0.3 to 0.7 eV under the conduction edge. ", "The perfect film here is a lower form of the cell, to which the search for this defect led."], "O": "atom 119", "is": "the most changed O within 4 Å", "neighbours_(and_how_many_O_each_metal_has)": "In at 2.09 Å (6 O), In at 2.11 Å (6 O), In at 2.19 Å (5 O)", "from_the_defect_Å": 3.45, "in_the_perfect_film": "In at 2.10 Å (5 O), In at 2.18 Å (5 O), In at 2.33 Å (6 O)", "moved_from_there_Å": 1.07, "initial-state_shift_in_r²SCAN_eV": -0.71, "of_which_the_change_from_the_perfect_film_eV": -0.68, "absorption_in_the_perfect_film": {"cross-section_in_Mb_at_every_0.5_eV_from_528_eV": {"r²SCAN, whole hole": "0.00 0.00 0.00 0.01 0.05 0.15 0.35 0.67 1.00 1.04 0.95 0.74 0.58 0.50 0.54 0.56 0.58 0.62 0.63 0.61 0.59 0.57 0.52 0.49 0.47 0.42 0.38 0.36 0.38 0.39 0.36 0.34 0.34 0.33 0.34 0.36 0.38 0.37 0.35 0.32 0.36", "r²SCAN, half a hole": "0.00 0.00 0.01 0.03 0.09 0.20 0.38 0.69 0.98 1.18 1.14 0.92 0.71 0.68 0.70 0.67 0.70 0.74 0.78 0.78 0.76 0.69 0.63 0.62 0.57 0.51 0.46 0.45 0.46 0.43 0.41 0.42 0.39 0.37 0.39 0.43 0.43 0.39 0.34 0.36 0.43", "LAK, whole hole": "0.00 0.00 0.00 0.01 0.06 0.18 0.38 0.70 0.98 1.00 0.90 0.70 0.58 0.53 0.55 0.54 0.56 0.61 0.61 0.58 0.55 0.53 0.48 0.46 0.45 0.41 0.37 0.36 0.37 0.37 0.35 0.33 0.33 0.33 0.34 0.36 0.37 0.36 0.34 0.33 0.36"}, "peaks_in_eV_(and_Mb)": {"r²SCAN, whole hole": "532.3 (1.05), 536.8 (0.63), 546.1 (0.38)", "r²SCAN, half a hole": "532.7 (1.20), 537.3 (0.78), 545.8 (0.44)", "LAK, whole hole": "532.2 (1.02), 536.8 (0.62), 546.1 (0.37)"}, "edge_eV": {"r²SCAN, whole hole": 530.78, "r²SCAN, half a hole": 530.67, "LAK, whole hole": 530.71}, "mean_energy_eV": {"r²SCAN, whole hole": 537.89, "r²SCAN, half a hole": 537.87, "LAK, whole hole": 537.86}}, "absorption_with_the_defect": {"cross-section_in_Mb_at_every_0.5_eV_from_528_eV": {"r²SCAN, whole hole": "0.00 0.00 0.02 0.05 0.12 0.26 0.37 0.43 0.60 0.80 0.79 0.66 0.58 0.57 0.57 0.56 0.58 0.59 0.59 0.61 0.62 0.63 0.67 0.73 0.65 0.54 0.50 0.47 0.42 0.38 0.34 0.32 0.31 0.31 0.34 0.34 0.34 0.34 0.36 0.38 0.38", "r²SCAN, half a hole": "0.01 0.03 0.06 0.11 0.22 0.32 0.37 0.45 0.63 0.86 0.91 0.81 0.71 0.65 0.63 0.67 0.69 0.66 0.67 0.71 0.71 0.73 0.87 0.87 0.77 0.70 0.65 0.61 0.54 0.46 0.40 0.37 0.36 0.37 0.38 0.38 0.38 0.40 0.41 0.42 0.43", "LAK, whole hole": "0.00 0.00 0.02 0.05 0.13 0.27 0.36 0.42 0.60 0.78 0.76 0.66 0.60 0.58 0.55 0.52 0.55 0.56 0.56 0.58 0.60 0.61 0.65 0.71 0.63 0.52 0.48 0.45 0.42 0.38 0.33 0.31 0.30 0.31 0.33 0.34 0.34 0.34 0.36 0.37 0.38"}, "peaks_in_eV_(and_Mb)": {"r²SCAN, whole hole": "532.7 (0.82), 539.5 (0.73)", "r²SCAN, half a hole": "532.8 (0.92), 535.8 (0.69), 539.2 (0.90)", "LAK, whole hole": "532.6 (0.79), 539.5 (0.71)"}, "edge_eV": {"r²SCAN, whole hole": 530.48, "r²SCAN, half a hole": 530.14, "LAK, whole hole": 530.43}, "mean_energy_eV": {"r²SCAN, whole hole": 538.22, "r²SCAN, half a hole": 538.22, "LAK, whole hole": 538.21}}, "change_from_the_perfect_film_eV": {"edge": {"r²SCAN, whole hole": -0.3, "r²SCAN, half a hole": -0.53, "LAK, whole hole": -0.29}, "mean energy": {"r²SCAN, whole hole": 0.33, "r²SCAN, half a hole": 0.35, "LAK, whole hole": 0.35}}, "run_times": ["r²SCAN ground state, with core levels and field gradients, in VASP, 2 runs (173 to 174 atoms): 604 to 658 s each on 16 vCPUs (AMD EPYC, Intel Xeon).", "r²SCAN single point with a core hole, and its absorption at that density, in VASP, 2 runs (173 to 174 atoms): 1,557 to 2,799 s each on 16 vCPUs (AMD EPYC, Intel Xeon).", "r²SCAN single point with half a core hole, and its absorption at that density, in VASP, 2 runs (173 to 174 atoms): 1,398 to 2,193 s each on 16 vCPUs (Intel Xeon).", "LAK single point with a core hole, and its absorption at that density, in VASP, 2 runs (173 to 174 atoms): 1,466 to 2,322 s each on 16 vCPUs (AMD EPYC).", "LAK ground state, with core levels and field gradients, in VASP, 2 runs (173 to 174 atoms): 608 to 622 s each on 16 vCPUs (Intel Xeon)."]}